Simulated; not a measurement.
{"formula": "Hf3O3N2", "space_group": "Cmcm", "property": "point defect", "of": {"defect": "N vacancy"}, "method": {"name": "HSE06 supercell at one k-point, with the atoms held where r²SCAN left them after a search in PBEsol, and corrected for its size", "program": "VASP 6.6.1, with our DFT code for the band gap and the permittivities, and pydefect 0.10.1 for the correction", "known_error": "Seven anion vacancies' levels were 0.5 eV from measured ones on average."}, "notes": ["Charges from +3 to −3 were calculated, in a supercell of 80 atoms whose images lie 10.5 Å apart. There, at one mean-value k-point, away from Γ, VASP relaxed 17 defect structures with PBEsol, and then, with r²SCAN, the best at each charge that the defect held. A relaxation stops, often at its first step in the second functional, once it is predicted to gain under 4 meV more in the first or 8 meV in the second, and that gain is counted. One that runs out of steps may have up to 50 meV left. The size correction (after Kumagai and Oba) uses a static permittivity of 12 to 22 by axis.", "VASP then ran HSE06 on seven of the defect's structures and on the perfect cell, with the atoms held. Those are the states that were stable in r²SCAN or might become so, and the hybrid hasn't tested any other charge. The valence-band top is the perfect cell's highest level, moved by r²SCAN's step from its k-point to the true top, and the gap of 4.6 eV is HSE06's by our DFT code. These values leave out spin–orbit coupling, which hardly changes the ground state's gap.", "Each charge's spin was chosen at a k-point that splits degenerate levels, and in PBEsol unless another came close there, so a higher one may be the true one.", "The remaining notes are on the crystal's structure and ground state.", "The gap in r²SCAN is typically 20 to 30% too narrow, by our tests."], "caution": "Some of these results are doubtful; see the notes after them.", "values": {"host_band_gap_eV": 4.58, "stable_charges": [3, 2, 1, 0, -1, -2], "further_charges_may_be_stable": true, "transition_levels": [{"charges": "+3/+2", "above_valence_band_eV": 1.6, "below_conduction_band_eV": 2.97}, {"charges": "+2/+1", "above_valence_band_eV": 2.06, "below_conduction_band_eV": 2.51}, {"charges": "+1/0", "above_valence_band_eV": 4.04, "below_conduction_band_eV": 0.54}, {"charges": "0/-1", "above_valence_band_eV": 4.08, "below_conduction_band_eV": 0.5}, {"charges": "-1/-2", "above_valence_band_eV": 4.37, "below_conduction_band_eV": 0.21}]}, "structure": {"cell": {"a": 4.031, "b": 10.51, "c": 10.535}, "sites": [["Hf", "4c", 0, 0.1918, 0.25], ["Hf", "8f", 0, 0.1438, 0.5571], ["O", "4c", 0, 0.7519, 0.25], ["O", "8f", 0, 0.0436, 0.116], ["N", "8f", 0, 0.3008, 0.0789]], "relaxed_in": "r²SCAN", "starting_structure": "a calculated one from the Materials Project"}, "ground_state": {"method": "r²SCAN", "program": "our DFT code", "energy_above_hull_meV_per_atom": 25, "magnetic_order": "none"}, "notes_on_the_results": {"notes": ["As the Fermi level rises through the gap, the defect's charge goes from +3 to +2, then +1, then 0, then −1, then −2. (+3/+2) lies 1.60 eV above the valence-band top and 2.97 eV below the conduction-band bottom. (+2/+1) lies 2.06 eV above the valence-band top and 2.51 eV below the conduction-band bottom. (+1/0) lies 4.04 eV above the valence-band top and 0.54 eV below the conduction-band bottom. (0/−1) lies 4.08 eV above the valence-band top and 0.50 eV below the conduction-band bottom. (−1/−2) lies 4.37 eV above the valence-band top and 0.21 eV below the conduction-band bottom.", "Counting from the valence-band top, the study from r²SCAN's energies, in the same gap, has (+3/+2) at 1.51 eV; (+2/+1) at 2.04 eV; (+1/0) at 3.89 eV; (0/−1) at 3.96 eV; (−1/−2) at 4.26 eV; (−2/−3) at 4.50 eV.", "At a charge of +3, its 4 nearest Hf (at first 2.11 to 2.19 Å away) move about 0.25 Å outwards. At a charge of +2, with one unpaired electron and 64% of the atoms' spin on four Hf, its 4 nearest Hf (at first 2.11 to 2.19 Å away) move about 0.15 Å outwards. At a charge of +1, its 4 nearest Hf (at first 2.11 to 2.19 Å away) move about 0.05 Å outwards. At a charge of 0, with one unpaired electron and 76% of the atoms' spin on four Hf, its 4 nearest Hf (at first 2.11 to 2.19 Å away) move by under 0.05 Å on average. At a charge of −1, with two unpaired electrons and 69% of the atoms' spin on three Hf, its 4 nearest Hf (at first 2.11 to 2.19 Å away) move by up to 0.2 Å inwards.", "That near the conduction-band bottom, and at so high a charge, (−1/−2) may not lie in the gap at all, given the error of the correction for the cell's size.", "The study in r²SCAN has these doubts, which the hybrid hasn't tested. With the Fermi level at the valence-band top, O on N's site and a distant vacancy of O together cost 1.2 eV less, so there this vacancy may turn into such a pair.", "In r²SCAN another spin lay about as low at a charge of −2. The hybrid wasn't run with that spin, so such a charge may be more stable than it seems here.", "The charge 0 is stable by only 0.02 eV, which is within this method's error, so it may not be stable at all. HSE06 often makes so wide a gap too narrow, by a few tenths of an eV or, in the widest, by over 2 eV, so levels may lie further from one edge or both than is given, and one just inside the true gap may be missed.", "The remaining notes are on the crystal's structure and ground state.", "The crystal lies 25 meV per atom above another structure of this formula, one from our own calculations in space group Cmc2_1."]}, "run_times": {"this_property": ["Our DFT code, r²SCAN single point (16 atoms, 48 k-points): 7 s on 4 vCPUs (Intel Xeon).", "Our DFT code, HSE06 single point with band energies (16 atoms, 24 k-points, bands at 3 k-points): 56 s on 16 vCPUs (Intel Xeon).", "Our DFT code, r²SCAN single point with band energies (16 atoms, 96 k-points, bands at 4 k-points): 12 s on 4 vCPUs (Intel Xeon 6975P-C).", "Our DFT code, r²SCAN DFPT Γ-point phonons, permittivity and Born charges with their ground state (16 atoms, 48 k-points, further k-points of its own for the field's response): 60 s on 16 vCPUs (AMD EPYC).", "pydefect, finite-size charge corrections, 27 runs: 1 to 3 s each on 4 vCPUs, summing to 63 s.", "Its runs, timed or not, include those on the perfect crystal, and the semilocal search for the defect's structures."]}}